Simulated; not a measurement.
{"formula": "Sr3GeO", "space_group": "Pnma", "property": "dielectric response", "method": {"name": "r²SCAN perturbation theory for the field, and r²SCAN+rVV10 finite displacements for the vibrations, at 0 K", "program": "dft", "known_error": "In our tests against measurements, in r²SCAN, electronic permittivities of main-group and closed-shell compounds were typically 4% too high (65 crystals), and static ones from 20 to 40 were 16% off (20, mostly measured at room temperature)."}, "notes": ["In our tests on crystals that have gaps under 1.5 eV and no Pb or Bi, the electronic permittivity was up to 40% off.", "The indices and the reflectance, at normal incidence, hold well below the gap and above the vibrations, and the polarisability is by Clausius and Mossotti's relation. A single permittivity is a mean over directions, and the single index and the reflectance follow from the mean electronic permittivity. The principal indices are listed lowest first, and the birefringence is their spread.", "Tensors have x along a and y in the plane of a and b, and a Born tensor is that of the atom at its site's listed position, with a row for each direction of the field. An element's sites are numbered in the structure's order.", "The listed frequencies are harmonic, at Γ and transverse, with each degenerate set given once. Stability away from Γ wasn't calculated."], "caution": "The crystal's structure or ground state is in some doubt; see the notes after the results.", "structure": {"cell": {"a": 7.109, "b": 10.06, "c": 7.109}, "sites": [["Sr", "4c", 0.0073, 0.25, 0.0575], ["Sr", "8d", 0.2234, 0.0297, 0.7231], ["Ge", "4c", 0.4805, 0.25, -0.0046], ["O", "4a", 0, 0, 0]], "relaxed_in": "r²SCAN+rVV10", "starting_structure": "a measured one from the Crystallography Open Database"}, "values": {"static_permittivity": 26.1, "electronic_permittivity": 11.4, "ionic_permittivity": 14.7, "refractive_index": 3.38, "principal_refractive_indices": [3.369, 3.381, 3.396], "birefringence": 0.028, "reflectance_below_the_gap": 0.296, "electronic_polarisability_Å3_per_formula_unit": 23.6, "static_permittivity_tensor": [[28.2, 0, 0], [0, 25.8, 0], [0, 0, 24.5]], "electronic_permittivity_tensor": [[11.4, 0, 0], [0, 11.3, 0], [0, 0, 11.5]], "born_charges_e": [{"site": "Sr1", "mean": 2.26, "tensor": [[2.49, 0, -0.06], [0, 1.88, 0], [-0.16, 0, 2.43]]}, {"site": "Sr2", "mean": 2.29, "tensor": [[2.2, 0.09, 0.34], [-0.08, 2.48, 0.07], [0.34, 0.11, 2.2]]}, {"site": "Ge", "mean": -3.74, "tensor": [[-3.76, 0, 0.13], [0, -3.71, 0], [0.08, 0, -3.76]]}, {"site": "O", "mean": -3.11, "tensor": [[-3.12, -0.19, 0.04], [-0.11, -3.13, 0.08], [-0.13, 0.05, -3.07]]}], "infrared_active_frequencies_cm-1": [65, 76, 83, 89, 90, 100, 109, 112, 115, 117, 132, 147, 153, 165, 167, 172, 268, 272, 273, 278, 335, 339, 343, 346, 370], "permittivity_that_each_adds": [0.42, 0.04, 0.81, 0.28, 3.16, 0.04, 3.19, 1.05, 0.08, 1.26, 0.71, 0.07, 0.0, 0.05, 0.06, 0.12, 0.86, 1.1, 1.05, 0.23, 0.02, 0.03, 0.02, 0.04, 0.0], "other_optical_frequencies_cm-1": [34, 36, 38, 53, 54, 78, 84, 86, 90, 94, 106, 110, 113, 114, 116, 116, 118, 123, 128, 130, 137, 146, 146, 153, 160, 161, 175, 205, 226, 272, 276, 343], "highest_polar_longitudinal_frequency_cm-1": 371}, "ground_state": {"method": "r²SCAN+rVV10", "program": "dft", "energy_above_hull_meV_per_atom": 0, "magnetic_order": "none"}, "notes_on_the_results": {"notes": ["Of the 14.7 that the ions add to the mean permittivity, 3.19 comes from the vibration at 109 cm⁻¹ (kinetic energy 74% Ge and 25% Sr), 3.16 from that at 90 cm⁻¹ (64% Ge and 35% Sr) and 1.26 from that at 117 cm⁻¹ (55% Sr and 45% Ge). The lowest vibration that adds 0.1 or more is at 65 cm⁻¹ (94% Sr), and adds 0.42. The polar vibrations' mean frequency, weighted by what each adds and taken over inverse squares, is 111 cm⁻¹.", "The lowest optical vibration's kinetic energy is 99% Sr, and the highest one's 96% O.", "The structure's symmetry forbids piezoelectricity.", "The remaining notes are on the crystal's structure and ground state.", "At its size, the gap in r²SCAN+rVV10 is typically 20 to 40% too narrow, by our tests, and can be under half the real one."]}, "run_times": {"this_property": ["r²SCAN+rVV10 finite-difference Γ-point phonons with their ground state (20 atoms, 72 k-points): 12 min on 16 vCPUs (AMD EPYC).", "r²SCAN DFPT permittivity and Born charges with their ground state, 2 runs (20 atoms): 13 min (72 k-points, 480-point k-mesh for the field's response in a reduced basis) and 32 min (294 k-points, 1,960-point k-mesh for the field's response in a reduced basis) on 32 vCPUs (Intel Xeon).", "Together these used 27 vCPU-hours."]}}